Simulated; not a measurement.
{"formula": "YAlIrO6", "space_group": "P-31c", "property": "magnetocrystalline anisotropy and orbital moments", "method": {"name": "r²SCAN with spin–orbit coupling, in the projected form, by second variation", "program": "dft", "known_error": "Our tests hardly cover such a crystal, and so don't give its error. r²SCAN has no unique form for spins that can tilt. On 60 random magnets with small cells, in the DFT code but with older PAW data and coarser k-meshes, the spin–orbit part in its multicollinear form, which we trust less, differed from the projected form's by a median of 21%, and had the other sign for 6. In the projected form, second variation came within 10% of self-consistent runs for 56 of the 58 of those that had both."}, "notes": ["These values belong to the calculated collinear order, which may well not be the real one, and another order would have others.", "With so heavy an element, second variation can be a third off a self-consistent result.", "With 4d and 5d ions we have set three insulators against measurements, whose sizes are uncertain by a factor of two or three. For SrRu₂O₆ and NaOsO₃ r²SCAN gave the measured easy axis, but a smaller size, by up to about five times, or fifteen with canting left out. For (NH₄)₂ReF₆, with rubidium standing in for its ammonium, it gave about twice the size that a powder's susceptibility suggests, and the other sign.", "The anisotropy is for 0 K, and includes the dipolar energy. We haven't tested the orbital moments against measurements.", "The remaining notes are on the crystal's structure and ground state.", "The magnetic orders were compared without spin–orbit coupling, which is strong on Ir, and can change which is lowest.", "r²SCAN can choose the wrong magnetic order, or give one to a crystal that really has none."], "caution": "The crystal's structure or ground state is in some doubt; see the notes after the results.", "structure": {"cell": {"a": 5.009, "c": 9.732}, "sites": [["Y", "2b", 0, 0, 0], ["Al", "2c", "1/3", "2/3", 0.25], ["Ir", "2d", "2/3", "1/3", 0.25], ["O", "12i", 0.0043, 0.3643, 0.143]], "relaxed_in": "r²SCAN", "starting_structure": "a calculated one from the Alexandria database"}, "values": {"anisotropy_constant_MJ_per_m3": 12.2, "anisotropy_energy_meV_per_magnetic_atom": 8.0, "easy_axis": "[0.22 0 1]", "hard_axis": "[120]", "direction_is_clear_of_the_known_error": null, "orbital_moments_μB": {"spins along [0.22 0 1]": {"Ir": -0.026, "O": 0.013}, "spins along [1 0 −0.06]": {"Ir": -0.002, "O": 0.011}}}, "ground_state": {"method": "r²SCAN", "program": "dft", "energy_above_hull_meV_per_atom": 18, "magnetic_order": "antiferromagnetic", "kind_of_order_is_decided_in_this_method": null}, "notes_on_the_results": {"notes": ["In the calculated order, spins are opposed in 2/3 of the Ir–Ir pairs at 5.01 Å and in 1/3 at 5.66 Å. The real crystal's pattern can be another.", "These values may be far off, even in sign, since it is an insulator whose Ir has a d orbital of the minority spin that is 52% full.", "Spin–orbit coupling is added to the collinear state by second variation. In r²SCAN the spin moments within atomic spheres are Ir ±1.12, O ±0.16 μB. Without spin–orbit coupling, and on a rough k-mesh, the gap is about 0.6 eV.", "The easiest direction comes out as [0.22 0 1]. Spins along [1 0 −0.06] cost 8.04 meV per magnetic atom more, and along [120], the hardest, 8.79. The barrier between the first two is K = 12.18 MJ/m³, to within about 0.02 from the k-points and their smearing. The order has less symmetry than the crystal, and this is for the domain whose spins are reversed by the shortest step along [110] and kept by that along a.", "In meV per magnetic atom, the energy along [1 0 −0.06] less that along [0.22 0 1] is made of +8.04 from spin–orbit coupling in second variation and +0.00 from the dipolar fields between the atoms (without a sample's shape). Half the change in each element's spin–orbit energy is Y −0.13, Al +0.01, Ir +7.49, O +0.14. That splits what two elements cause together equally between them, and would add up to the first part if second order were exact.", "Orbital moments are means over a site's atoms, projected on orthogonalised (Löwdin) atomic orbitals, in second variation, and positive where parallel to the atom's spin.", "The dipolar part is summed over the spin density of the run without spin–orbit coupling. It leaves out each atom's field on itself, taking an atom to be all the points that lie nearest to it.", "In its projected form, r²SCAN sees the spin density only along the direction that is being tested, so a tilt of the spins away from that direction has no exchange field.", "The finest k-mesh has 360 points, with a smearing of 0.05 eV. The directions are compared by their free energies at that smearing. The PAW data and the cutoff, of 627 eV, are the defaults of the DFT code.", "The remaining notes are on the crystal's structure and ground state.", "The magnetic order is undecided, since the states that were compared may fill their orbitals differently.", "Without a U, the gap in r²SCAN of a compound with moments on an open d shell can be several times too narrow.", "Whether the kind of magnetic order is decided isn't given."]}, "run_times": {"this_property": ["r²SCAN single point (36 atoms, 45 k-points, spin-polarised): 59 s on 8 vCPUs (Intel Xeon).", "NumPy and SciPy, dipolar sum over the spin density: 30 s on 8 vCPUs (Intel Xeon).", "r²SCAN single point with force-theorem magnetic anisotropy, continued from the converged state (36 atoms, 45 k-points, 360-point k-mesh for the non-self-consistent bands, spin-polarised): 9.2 min on 8 vCPUs (Intel Xeon).", "Together these used 86 vCPU-minutes."]}}